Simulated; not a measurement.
{"formula": "BeSiAsP", "space_group": "Cc", "property": "shifts of the vibrations at Γ with pressure", "method": {"name": "harmonic modes at Γ, from force constants by perturbation theory in r²SCAN, in cells with 2% less and more volume, with the shape and atoms relaxed", "program": "The DFT code, with our own scripts for the modes and their slopes", "known_error": "In our tests on 14 insulators without moments, half of 62 measured slopes, all under 10 cm⁻¹ per GPa, were met within 0.4, and nine in ten within 1.1."}, "notes": ["A Grüneisen parameter is −d ln ν/d ln V, and a slope is that times the frequency over the bulk modulus, both at zero pressure and 0 K.", "In our tests, two codes' Grüneisen parameters differed by up to 0.15 for lines above 170 cm⁻¹, and mostly by up to 0.4 for those from 90 to 150, and none under 90 was compared. For a line near 90 cm⁻¹ that pressure softens fast, they were −5.9 and −4.4.", "Polar modes are taken at their transverse frequencies.", "The cell's angles change too, so the axes' changes needn't add up to the volume's.", "The remaining notes are on the crystal's structure and ground state.", "The gap in r²SCAN is typically 20 to 30% too narrow, by our tests."], "values": {"highest_mode_slope_cm-1_per_GPa": 9.2, "highest_mode_gruneisen_parameter": 1.44, "least_gruneisen_parameter_of_modes_from_50_cm-1": -0.4, "modes": [{"frequency_cm-1": 147, "symmetry": "A″", "allowed_in": "Raman and infrared", "gruneisen_parameter": -0.4, "slope_cm-1_per_GPa": -0.7, "kinetic_energy_and_motion": "As 74%"}, {"frequency_cm-1": 147, "symmetry": "A′", "allowed_in": "Raman and infrared", "gruneisen_parameter": -0.4, "slope_cm-1_per_GPa": -0.7, "kinetic_energy_and_motion": "As 74%"}, {"frequency_cm-1": 184, "symmetry": "A″", "allowed_in": "Raman and infrared", "gruneisen_parameter": 0.26, "slope_cm-1_per_GPa": 0.5, "kinetic_energy_and_motion": "As 81%"}, {"frequency_cm-1": 203, "symmetry": "A′", "allowed_in": "Raman and infrared", "gruneisen_parameter": 0.05, "slope_cm-1_per_GPa": 0.1, "kinetic_energy_and_motion": "As 35%, P 35%, Si 28%"}, {"frequency_cm-1": 224, "symmetry": "A″", "allowed_in": "Raman and infrared", "gruneisen_parameter": -0.01, "slope_cm-1_per_GPa": 0.0, "kinetic_energy_and_motion": "P 42%, Si 27%, As 22%"}, {"frequency_cm-1": 225, "symmetry": "A′", "allowed_in": "Raman and infrared", "gruneisen_parameter": 0.02, "slope_cm-1_per_GPa": 0.1, "kinetic_energy_and_motion": "P 56%, As 19%, Be 15%"}, {"frequency_cm-1": 278, "symmetry": "A′", "allowed_in": "Raman and infrared", "gruneisen_parameter": 0.94, "slope_cm-1_per_GPa": 2.9, "kinetic_energy_and_motion": "P 55%, As 31%"}, {"frequency_cm-1": 278, "symmetry": "A″", "allowed_in": "Raman and infrared", "gruneisen_parameter": 0.93, "slope_cm-1_per_GPa": 2.8, "kinetic_energy_and_motion": "P 61%, As 28%"}, {"frequency_cm-1": 328, "symmetry": "A″", "allowed_in": "Raman and infrared", "gruneisen_parameter": 0.83, "slope_cm-1_per_GPa": 3.0, "kinetic_energy_and_motion": "P 62%, As 18%, Si 17%"}, {"frequency_cm-1": 397, "symmetry": "A′", "allowed_in": "Raman and infrared", "gruneisen_parameter": 1.17, "slope_cm-1_per_GPa": 5.1, "kinetic_energy_and_motion": "Si 75%, As 22%"}, {"frequency_cm-1": 405, "symmetry": "A″", "allowed_in": "Raman and infrared", "gruneisen_parameter": 1.14, "slope_cm-1_per_GPa": 5.0, "kinetic_energy_and_motion": "Si 79%, As 16%"}, {"frequency_cm-1": 441, "symmetry": "A′", "allowed_in": "Raman and infrared", "gruneisen_parameter": 1.02, "slope_cm-1_per_GPa": 4.9, "kinetic_energy_and_motion": "Si 68%, P 22%"}, {"frequency_cm-1": 453, "symmetry": "A″", "allowed_in": "Raman and infrared", "gruneisen_parameter": 1.29, "slope_cm-1_per_GPa": 6.4, "kinetic_energy_and_motion": "Si 54%, P 43%"}, {"frequency_cm-1": 461, "symmetry": "A″", "allowed_in": "Raman and infrared", "gruneisen_parameter": 1.16, "slope_cm-1_per_GPa": 5.8, "kinetic_energy_and_motion": "Si 55%, P 23%, Be 21%"}, {"frequency_cm-1": 474, "symmetry": "A′", "allowed_in": "Raman and infrared", "gruneisen_parameter": 1.39, "slope_cm-1_per_GPa": 7.2, "kinetic_energy_and_motion": "Si 45%, P 39%, Be 15%"}, {"frequency_cm-1": 508, "symmetry": "A′", "allowed_in": "Raman and infrared", "gruneisen_parameter": 1.69, "slope_cm-1_per_GPa": 9.4, "kinetic_energy_and_motion": "Be 89%; stretches Be–As"}, {"frequency_cm-1": 515, "symmetry": "A″", "allowed_in": "Raman and infrared", "gruneisen_parameter": 1.66, "slope_cm-1_per_GPa": 9.3, "kinetic_energy_and_motion": "Be 80%; stretches Be–As and Be–P"}, {"frequency_cm-1": 541, "symmetry": "A′", "allowed_in": "Raman and infrared", "gruneisen_parameter": 1.3, "slope_cm-1_per_GPa": 7.7, "kinetic_energy_and_motion": "Be 74%; stretches Be–As"}, {"frequency_cm-1": 547, "symmetry": "A″", "allowed_in": "Raman and infrared", "gruneisen_parameter": 1.47, "slope_cm-1_per_GPa": 8.8, "kinetic_energy_and_motion": "Be 80%; stretches Be–As and Be–P"}, {"frequency_cm-1": 579, "symmetry": "A′", "allowed_in": "Raman and infrared", "gruneisen_parameter": 1.68, "slope_cm-1_per_GPa": 10.6, "kinetic_energy_and_motion": "Be 76%, P 21%; stretches Be–P"}, {"frequency_cm-1": 582, "symmetry": "A″", "allowed_in": "Raman and infrared", "gruneisen_parameter": 1.44, "slope_cm-1_per_GPa": 9.2, "kinetic_energy_and_motion": "Be 87%; stretches Be–P"}], "bulk_modulus_GPa": 92, "percent_change_of_axes_for_1_percent_of_volume": {"a": 0.34, "b": 0.34, "c": 0.32}}, "structure": {"cell": {"a": 7.39, "b": 7.39, "c": 6.372, "beta": 125.22}, "sites": [["Be", "4a", 0, 0.133, 0], ["Si", "4a", 0.0134, 0.3807, 0.4999], ["As", "4a", 0.1241, 0.1164, 0.7501], ["P", "4a", 0.1392, 0.3685, 0.2499]], "relaxed_in": "r²SCAN", "starting_structure": "a calculated one from the Open Quantum Materials Database"}, "ground_state": {"method": "r²SCAN", "program": "dft", "energy_above_hull_meV_per_atom": 4, "magnetic_order": "none"}, "notes_on_the_results": {"notes": ["A separate calculation of its harmonic spectrum, by frozen waves, found no imaginary mode at its own wavevectors."]}, "run_times": {"this_property": ["r²SCAN relaxation in a fixed cell, 7 runs (8 atoms, 245 k-points): from 11 s (2 steps) to 16 s (4 steps) on 16 vCPUs (AMD EPYC), summing to 90 s.", "r²SCAN DFPT Γ-point phonons with their ground state, 3 runs (8 atoms, 147 k-points): 16 to 17 s each on 16 vCPUs (AMD EPYC), summing to 49 s.", "Together these used 37 vCPU-minutes."]}}